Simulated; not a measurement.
{"formula": "CdGa4P4S", "space_group": "R3m", "property": "Pockels effect", "method": {"name": "r²SCAN perturbation theory for χ⁽²⁾, the Raman tensors, the Born charges and the vibrations at Γ, in a clamped cell at 0 K and at low optical frequency", "program": "The DFT code, with our own scripts for combining those by Veithen, Gonze and Ghosez's formula", "known_error": "In our tests on ten bulk crystals with gaps over 1.5 eV in r²SCAN, a main entry was typically 16% from the measured one and 0.6 to 1.3 times it, but three or four times off against films of AlN and GaN, and other entries were rougher."}, "notes": ["r is in Voigt's notation, with x along a and z along c. Symmetry gives the entries that aren't listed, and all change sign in the inverted crystal.", "Each largest value is over all polarisations of the light and directions of the field. The field's sense, which isn't given, is the one that makes r positive, and its parts' signs follow that.", "A field E changes the refractive index n by −n³rE/2.", "The remaining notes are on the crystal's structure and ground state.", "The gap in r²SCAN is typically 20 to 30% too narrow, by our tests."], "structure": {"cell": {"a": 3.885, "c": 48.454}, "sites": [["Cd", "3a", 0, 0, 0], ["Ga", "3a", 0, 0, 0.1969], ["Ga", "3a", 0, 0, 0.4007], ["Ga", "3a", 0, 0, 0.5947], ["Ga", "3a", 0, 0, 0.7988], ["P", "3a", 0, 0, 0.0516], ["P", "3a", 0, 0, 0.2459], ["P", "3a", 0, 0, 0.4497], ["P", "3a", 0, 0, 0.8478], ["S", "3a", 0, 0, 0.6421]], "relaxed_in": "r²SCAN", "starting_structure": "a calculated one, made by putting other elements into a structure from the Materials Project or the Crystallography Open Database and relaxing it with the learned potential PET-OMat"}, "values": {"largest_r_pm_per_V": 2.26, "largest_n3r_pm_per_V": 57.1, "largest_n3r_over_the_permittivity_along_the_field_pm_per_V": 5.09, "of_the_largest_r": {"light_polarised": "along c", "field": "along c", "electrons_part_pm_per_V": 2.79, "ions_part_pm_per_V": -0.53, "clamped_permittivity_along_the_field": 11.2, "vibrations_that_give_most": [{"frequency_cm-1": 337, "part_pm_per_V": -0.68, "kinetic_energy": "52% on P, 23% on Ga and 21% on S"}, {"frequency_cm-1": 358, "part_pm_per_V": 0.09, "kinetic_energy": "77% on P and 12% on S"}]}, "r_pm_per_V": {"r33": -2.26, "r22": 1.37, "r51": 1.09, "r13": 1.01}, "electrons_parts_pm_per_V": {"r33": -2.79, "r22": 1.75, "r51": 1.24, "r13": 1.23}, "ions_parts_pm_per_V": {"r33": 0.53, "r22": -0.38, "r51": -0.15, "r13": -0.23}, "refractive_indices_for_light_polarised": {"across c": 2.938, "along c": 2.934}}, "ground_state": {"method": "r²SCAN", "program": "dft", "energy_above_hull_meV_per_atom": 21, "magnetic_order": "none"}, "notes_on_the_results": {"notes": ["The electrons' response keeps r²SCAN's own gap, which is about 1.9 eV on its k-mesh, though a mesh can miss the band edges. The cell is clamped, as above its acoustic resonances, so the part that a piezoelectric strain adds is left out.", "The product n³r is largest for about the same light and field as r.", "The ratio of n³r to the clamped permittivity along the field is largest for about the same light and field as r."]}, "run_times": {"this_property": ["r²SCAN DFPT Raman tensors and χ⁽²⁾ with their ground state (10 atoms, 49 k-points, 392-point k-mesh for the density and further k-points of its own for the field's response): 9.8 min on 16 vCPUs (AMD EPYC).", "r²SCAN DFPT Γ-point phonons, permittivity and Born charges with their ground state (10 atoms, 100 k-points, 675-point k-mesh for the density and further k-points of its own for the field's response): 76 s on 16 vCPUs (Intel Xeon).", "Together these used 2.9 vCPU-hours."]}}